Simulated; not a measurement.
{"formula": "Ba2AuSn", "space_group": "P2_1/m", "property": "Bader charges", "method": {"name": "r²SCAN, with Bader's analysis of the density", "program": "our DFT code", "known_error": "In our tests on over 100 crystals, our DFT code's and VASP's mean charges of an element differed by 0.01 e in the median, and by about 0.3 e at most, in perchlorates, where our DFT code's match a calculation with all the electrons."}, "notes": ["A Bader charge is not an oxidation state: in a salt it's usually smaller, and in an alloy it also counts how the atoms share the space.", "Our own script averages the atoms' charges, and gives any maximum of the density on a bond between two like atoms of a non-metal or metalloid to those atoms.", "Electrons between the atoms, as in an electride, count as an atom's unless the density has a maximum there.", "The values leave out spin–orbit coupling."], "structure": {"cell": {"a": 6.647, "b": 4.956, "c": 9.576, "beta": 109.25}, "sites": [["Ba", "2e", 0.1989, 0.25, 0.4235], ["Ba", "2e", 0.7205, 0.25, 0.9369], ["Au", "2e", 0.176, 0.25, 0.7811], ["Sn", "2e", 0.6378, 0.25, 0.2829]], "relaxed_in": "r²SCAN", "starting_structure": "a calculated one from the Alexandria database"}, "values": {"mean_charges_e": {"Ba": 1.21, "Au": -1.28, "Sn": -1.14}, "mean_basin_volumes_Å3": {"Ba": 32.2, "Au": 39.5, "Sn": 45.0}}, "ground_state": {"method": "r²SCAN", "program": "our DFT code", "energy_above_hull_meV_per_atom": 73, "magnetic_order": "none"}, "run_times": {"this_property": ["Our DFT code, r²SCAN single point with Bader charges (8 atoms, 288 k-points): 19 s on 16 vCPUs (Intel Xeon)."]}}